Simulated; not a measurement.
{"formula": "CaFeCmHfO6", "space_group": "F-43m", "property": "relaxed structure and formation energy", "method": {"name": "r²SCAN+U (U = 2.5 eV on Fe)", "program": "dft", "known_error": "On oxides and halides with a U in our tests, it missed measured formation enthalpies by 0.03 eV per atom and volumes by 1% on average."}, "notes": ["DFT took every step of the relaxation. No distortion of lower symmetry was looked for, except any that an order of spins or orbitals brings, so the crystal may be unstable against one.", "The values with spin–orbit coupling rest on a further run, with no atom moved and the spins started along c. All the others leave it out. With Pa to Cm we haven't tested the coupling's effect on the formation energy against measurement, and it can differ much between functionals and between programs.", "The hull is built from a list of measured and predicted phases of these elements, in the same method. Most of those were relaxed by a learned potential and then loosely by DFT, which in a few left the potential's cell as it was.", "The energies of the metals with a U, and of O₂, F₂ and Cl₂, each have a shift that is fitted to measured formation enthalpies.", "The density takes Cm's mass number as 247.", "Our list of phases has no other structure of this formula, so none was compared.", "Nearly all the compounds of Cm from which the hull is built are copies of like elements' compounds, so a missing competing phase is likelier than usual.", "Curium has no stable isotope, so this crystal is radioactive.", "Its gap is called direct or indirect in the zone of the magnetic cell, which is twice as large as the crystal's primitive cell and folds its bands.", "In our tests on oxides, the gap in r²SCAN with a U missed measured ones by 0.5 eV on average, and was about as often too wide as too narrow.", "With spin–orbit coupling a gap in r²SCAN+U is usually too narrow, so it needn't be nearer the real one than the gap without.", "r²SCAN+U can choose the wrong magnetic order, or give one to a crystal that really has none."], "values": {"formation_energy_eV_per_atom": -2.999, "energy_above_hull_meV_per_atom": 231, "band_gap_eV": 2.41, "gap_is_direct": true, "least_direct_gap_eV": 2.41, "density_g_per_cm3": 8.12, "volume_Å3_per_atom": 12.63, "magnetic_order": "antiferromagnetic", "kind_of_order_is_decided_in_this_method": true, "net_moment_μB_per_formula_unit": 0.0, "formation_energy_with_spin_orbit_eV_per_atom": -2.986, "band_gap_with_spin_orbit_eV": 2.15, "dimensions_of_bonding": 3, "is_polar": false, "nearest_neighbours_Å": {"Fe–O": 1.96, "Hf–O": 2.02, "Ca–O": 2.82, "Cm–O": 2.82}, "neighbours": {"Ca": "12 O at 2.82 Å [CaO₁₂ cuboctahedron]", "Fe": "6 O at 1.96 Å [FeO₆ octahedron]", "Cm": "12 O at 2.82 Å [CmO₁₂ cuboctahedron]", "Hf": "6 O at 2.02 Å [HfO₆ octahedron]", "O": "1 Fe at 1.96 Å, 1 Hf at 2.02 Å (Fe–O–Hf 180°), 2 Ca at 2.82 Å and 2 Cm at 2.82 Å"}, "shortest_distances_of_other_pairs_Å": {"Ca–Fe": 3.45, "Ca–Hf": 3.45, "Fe–Cm": 3.45, "Cm–Hf": 3.45, "Ca–Cm": 3.98, "Fe–Hf": 3.98}, "lowest_mixture_of_other_formulas": [{"formula": "CaHfO3", "space_group": "Pnma", "share_of_atoms": 0.5, "formation_energy_eV_per_atom": -3.742, "structure_is_from": "the Materials Project"}, {"formula": "FeCmO3", "space_group": "Pnma", "share_of_atoms": 0.5, "formation_energy_eV_per_atom": -2.718, "structure_is_by_analogy": true}], "energy_above_that_mixture_meV_per_atom": 231}, "structure": {"cell": {"a": 7.965}, "sites": [["Ca", "4a", 0, 0, 0], ["Fe", "4c", 0.25, 0.25, 0.25], ["Cm", "4b", 0.5, 0.5, 0.5], ["Hf", "4d", 0.75, 0.75, 0.75], ["O", "24g", 0.004, 0.25, 0.25]], "relaxed_in": "r²SCAN+U (U = 2.5 eV on Fe)", "before_relaxation": {"source": "a guess, made by putting other elements into another crystal's structure, with its cell estimated from like compounds, by learned potentials and a fit to DFT's volumes", "space_group": "F-43m", "cell": {"a": 7.934}, "sites": [["Ca", "4a", 0, 0, 0], ["Fe", "4c", 0.25, 0.25, 0.25], ["Cm", "4b", 0.5, 0.5, 0.5], ["Hf", "4d", 0.75, 0.75, 0.75], ["O", "24g", 0.0036, 0.25, 0.25]]}}, "notes_on_the_results": {"notes": ["Through its 12 O, Ca shares faces with 4 Fe, 6 Cm and 4 Hf, and corners with 12 Ca. Through its 6 O, Fe shares faces with 4 Ca and 4 Cm, and corners with 6 Hf. Through its 12 O, Cm shares faces with 6 Ca, 4 Fe and 4 Hf, and corners with 12 Cm. Through its 6 O, Hf shares faces with 4 Ca and 4 Cm, and corners with 6 Fe.", "The formation energy is relative to fcc Ca, Fe's fitted energy, antiferromagnetic distorted double hcp Cm, hcp Hf and O₂'s fitted energy.", "The relaxed crystal is itself among the listed phases, one built by analogy with a form of CaNdFeHfO₆.", "Occupations of the d shells' natural orbitals, out of 1 for each spin, with U = 2.5 eV on Fe: Fe, majority 1.00 × 3, 0.99 × 2 and minority 0.26 × 2, 0.09 × 3."]}, "run_times": {"relaxation_and_ground_state": ["r²SCAN+U single point, 10 runs (spin-polarised): from 16 s (10 atoms, 4×4×4 k-mesh, light settings) to 90 s (10 atoms, 8×8×8 k-mesh) on 4 vCPUs (Intel Xeon), summing to 7.3 min.", "r²SCAN+U single point (20 atoms, 256 k-points, spin-polarised): 90 s on 16 vCPUs (Intel Xeon).", "r²SCAN+U relaxation (10 atoms, 4×4×4 k-mesh, spin-polarised, 4 steps): 72 s on 4 vCPUs (Intel Xeon).", "r²SCAN+U single point with band energies, 2 runs (20 atoms, 256 k-points, spin-polarised): 98 s (bands at 46 k-points) and 1.9 min (bands at 33 k-points) on 16 vCPUs (Intel Xeon).", "r²SCAN+U single point with band energies (20 atoms, 36 k-points, bands at 8 k-points, spin-polarised): 83 s on 4 vCPUs (Intel Xeon).", "r²SCAN+U+SOC single point with band energies, 2 runs (20 atoms, 36 k-points): 2.8 min (bands at 8 k-points) and 21 min (with a search for the band edges over many further k-points) on 16 vCPUs (Intel Xeon).", "Together these used 8.5 vCPU-hours."]}}